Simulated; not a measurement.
{"formula": "LiPt2", "space_group": "Fd-3m", "property": "plasma frequency and Fermi velocity", "method": {"name": "r²SCAN", "program": "The DFT code and BoltzTraP2 26.3.1", "known_error": "In our tests on 28 metals, its plasma frequencies missed the measured ones by 13% in the median and were mostly too high, most of all in the magnets Fe and FeSn, at 1.7 and 2.6 times the measured."}, "notes": ["BoltzTraP2 interpolated the bands from 195 irreducible k-points. The sums over the Fermi surface are at 300 K, without spin–orbit coupling. The plasma frequency is Drude's, unscreened. All electrons are taken to have one mean free path λ, which isn't calculated. Correlations that make electrons heavier are left out."], "structure": {"origin_choice": 2, "cell": {"a": 7.378}, "sites": [["Li", "8a", 0.125, 0.125, 0.125], ["Pt", "16d", 0.5, 0.5, 0.5]], "relaxed_in": "r²SCAN", "starting_structure": "a calculated one from the Materials Project"}, "values": {"plasma_frequency_eV": 5.75, "rms_fermi_velocity_1e5_m_per_s": 7.88, "resistivity_times_mean_free_path_1e-16_ohm_m2": 12.5}, "ground_state": {"method": "r²SCAN", "program": "dft", "energy_above_hull_meV_per_atom": 74, "magnetic_order": "none"}, "notes_on_the_results": {"notes": ["On their own k-mesh, these sums have 0.34 states per eV and atom at the Fermi level."]}, "run_times": {"this_property": ["r²SCAN single point with band energies, 5 runs (6 atoms, 432 k-points): from 7 s (bands at 35 k-points) to 18 s (bands at 320 k-points) on 4 vCPUs (AMD EPYC), summing to 59 s.", "BoltzTraP2, band interpolation and Boltzmann transport, 3 runs (6 atoms, 5 bands): from 17 s (195 irreducible k-points) to 19 s (35 irreducible k-points) on 4 vCPUs (Intel Xeon), summing to 54 s.", "Together these used 7.5 vCPU-minutes."]}}